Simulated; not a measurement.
{"formula": "ZnScInTe3", "space_group": "P2_1/m", "property": "relaxed structure and formation energy", "method": {"name": "r²SCAN+rVV10", "program": "dft"}, "notes": ["DFT took every step of the relaxation. No distortion of lower symmetry was looked for, except any that an order of spins or orbitals brings, so the crystal may be unstable against one.", "The values with spin–orbit coupling rest on a further run, with no atom moved. All the others leave it out.", "The hull is built from a list of measured and predicted phases of these elements, in the same method. Most of those were relaxed by a learned potential and then loosely by DFT, which in a few left the potential's cell as it was.", "In our tests the cohesive energies of 22 transition metals missed by 0.4 eV per atom on average, and a compound carries its elements' errors in proportion.", "A label such as Te1 counts that element's sites, in the structure's order.", "The formation energy is relative to hcp Zn, hcp Sc (ferromagnetic in r²SCAN+rVV10, unlike the real metal; the moments lower that metal by about 40 meV per Sc atom), fcc In and trigonal Te.", "Our list of phases has no other structure of this formula, so none was compared.", "Without spin–orbit coupling, a narrow gap in r²SCAN+rVV10 of a compound of Sb, Te, Hg or Tl can be too wide as well as too narrow."], "caution": "Some of these results are doubtful; see the notes after them.", "values": {"formation_energy_eV_per_atom": -0.785, "energy_above_hull_meV_per_atom": 67, "cohesive_energy_eV_per_atom": 3.46, "band_gap_eV": 0.53, "gap_is_direct": false, "least_direct_gap_eV": 0.96, "density_g_per_cm3": 5.61, "volume_Å3_per_atom": 29.99, "magnetic_order": "none", "formation_energy_with_spin_orbit_eV_per_atom": -0.776, "band_gap_with_spin_orbit_eV": 0.46, "least_direct_gap_with_spin_orbit_eV": 0.88, "dimensions_of_bonding": 3, "is_polar": false, "nearest_neighbours_Å": {"Zn–Te": 2.61, "Sc–Te": 2.89, "In–Te": 3.27}, "neighbours": {"Zn": "4 Te (1 at 2.61, 2 at 2.68 and 1 at 2.73 Å) and 2 Zn at 3.12 Å [ZnTe₄ tetrahedron, angles 103 to 113°]", "Sc": "6 Te at 2.89 to 3.05 Å [ScTe₆ octahedron, angles 85 to 95°]", "In": "7 Te at 3.27 to 3.91 Å [1 more Te at 4.46 Å]", "Te1": "1 Zn at 2.61 Å, 2 Sc at 2.93 Å and 2 In at 3.41 Å", "Te2": "3 Sc (1 at 2.89 and 2 at 2.94 Å) and 2 In at 3.27 Å", "Te3": "3 Zn (2 at 2.68 and 1 at 2.73 Å), 1 Sc at 3.05 Å and 3 In (2 at 3.67 and 1 at 3.91 Å)"}, "shortest_distances_of_other_pairs_Å": {"Zn–Sc": 3.44}, "lowest_mixture_of_other_formulas": [{"formula": "Sc2Te3", "space_group": "Fddd", "share_of_atoms": 0.417, "formation_energy_eV_per_atom": -1.442, "structure_is_from": "the Materials Project"}, {"formula": "ZnTe", "space_group": "F-43m", "share_of_atoms": 0.333, "formation_energy_eV_per_atom": -0.534, "structure_is_from": "the Materials Project"}, {"formula": "In4Te3", "space_group": "Pnnm", "share_of_atoms": 0.194, "formation_energy_eV_per_atom": -0.377, "structure_is_from": "the Materials Project"}, {"formula": "In", "share_of_atoms": 0.056}], "energy_above_that_mixture_meV_per_atom": 67, "lower_form_from_a_second_start": {"space_group": "P2_1/m", "cell": {"a": 9.104, "b": 4.208, "c": 9.87, "beta": 107.37}, "sites": [["Zn", "2e", 0.0824, 0.25, 0.1017], ["Sc", "2e", 0.6717, 0.25, 0.6406], ["In", "2e", 0.2066, 0.25, 0.7229], ["Te", "2e", 0.1067, 0.25, 0.3739], ["Te", "2e", 0.5429, 0.25, 0.335], ["Te", "2e", 0.7739, 0.25, 0.9665]]}}, "structure": {"cell": {"a": 8.417, "b": 4.192, "c": 10.802, "beta": 109.19}, "sites": [["Zn", "2e", 0.078, 0.25, 0.1101], ["Sc", "2e", 0.6871, 0.25, 0.645], ["In", "2e", 0.2646, 0.25, 0.7858], ["Te", "2e", 0.0665, 0.25, 0.349], ["Te", "2e", 0.5605, 0.25, 0.3622], ["Te", "2e", 0.7551, 0.25, 0.9402]], "relaxed_in": "r²SCAN+rVV10", "before_relaxation": {"source": "a calculated one from the Open Quantum Materials Database", "space_group": "P2_1/m", "cell": {"a": 8.566, "b": 4.223, "c": 10.909, "beta": 109.74}, "sites": [["Zn", "2e", 0.079, 0.25, 0.111], ["Sc", "2e", 0.6881, 0.25, 0.6439], ["In", "2e", 0.266, 0.25, 0.7855], ["Te", "2e", 0.0681, 0.25, 0.3506], ["Te", "2e", 0.5556, 0.25, 0.3622], ["Te", "2e", 0.7562, 0.25, 0.9404]]}}, "notes_on_the_results": {"notes": ["With a gap as narrow as this crystal's, r²SCAN+rVV10 can put the wrong valley lowest, as it does in Ge.", "Through its 4 Te, Zn shares edges with 2 Zn, 2 Sc and 3 In, and corners with 2 Zn (Zn–Te–Zn 103°), 1 Sc and 5 In. Through its 6 Te, Sc shares a face with 1 In, edges with 2 Zn, 4 Sc and 1 In, and corners with 1 Zn and 8 In. Through its 7 Te, In shares faces with 1 Sc and 2 In, edges with 3 Zn, 1 Sc and 2 In, and corners with 5 Zn and 8 Sc.", "Started from a learned potential's guess instead, DFT relaxes the crystal into another form, with space group P2_1/m and 30.07 Å³ per atom, which is 10 meV per atom lower, and which the energy above the hull doesn't count.", "Neighbours in that form: Zn has 4 Te (1 at 2.63, 2 at 2.67 and 1 at 2.73 Å) and 2 Zn at 2.99 Å [ZnTe₄ tetrahedron, angles 104 to 113°]. Sc has 6 Te at 2.89 to 3.07 Å [ScTe₆ octahedron, angles 85 to 93°]. In has 7 Te at 3.28 to 3.68 Å. Te1 has 1 Zn at 2.63 Å, 2 Sc at 2.95 Å and 3 In (1 at 3.29 and 2 at 3.44 Å). Te2 has 3 Sc (1 at 2.89 and 2 at 2.93 Å) and 2 In at 3.28 Å. Te3 has 3 Zn (2 at 2.67 and 1 at 2.73 Å), 1 Sc at 3.07 Å and 2 In at 3.68 Å. The shortest Zn–Sc distance is 3.54 Å.", "The other values and the later notes are of the crystal, and not of that form.", "No moments survive from a start with parallel spins.", "The band gap is indirect, from a point near k = (0.37, 0, −0.2) to a point near k = (0, 0.46, 0). The least direct gap lies at a point near k = (0.13, 0, −0.42). Here k is in the reciprocal axes of the conventional cell."], "on_the_method": {"known_error": "On compounds with a large volume per atom in our tests, it missed measured formation enthalpies by 0.06 eV per atom and volumes by 1.7% on average. Its competing phases and elements may have used any of our builds. Put on one zero, their energies agreed within 0.13 meV per atom in nine of ten, but about one magnetic run in fifty ended in another state."}}, "run_times": {"relaxation_and_ground_state": ["The learned potential PET-MAD, first guess at the structure, which DFT may not use (12 atoms): 14 s on 4 vCPUs (AMD EPYC).", "r²SCAN+rVV10 single point, 3 runs (12 atoms): from 14 s (36 k-points) to 29 s (30 k-points, spin-polarised) on 4 vCPUs, summing to 63 s.", "r²SCAN+rVV10 single point, 3 runs (12 atoms): from 6 s to 9 s (both of those: 144 k-points) on 16 vCPUs (AMD EPYC), summing to 23 s.", "r²SCAN+rVV10 relaxation, 6 runs (12 atoms): from 7 s (30 k-points, 4 steps) to 14 s (120 k-points, 2 steps) on 16 vCPUs, summing to 62 s.", "r²SCAN+rVV10 single point with band energies, 3 runs (12 atoms, 60 k-points): from 6 s (bands at 39 k-points) to 10 s (bands at 121 k-points) on 16 vCPUs (AMD EPYC), summing to 23 s.", "r²SCAN+rVV10+SOC single point with band energies (12 atoms, 36 k-points, bands at 17 k-points): 11 s on 16 vCPUs (AMD EPYC).", "Together these used 37 vCPU-minutes."]}}